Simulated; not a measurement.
{"formula": "Ba2YNbO6", "space_group": "Pn-3", "property": "band gap", "method": {"name": "HSE06, without phonons or spin–orbit coupling, but for the values that name the coupling", "program": "dft"}, "notes": ["Whether the gap is direct is left open, since the calculated cell is nearly 4 copies of a smaller one, whose bands it folds together."], "structure": {"origin_choice": 2, "cell": {"a": 8.46}, "sites": [["Ba", "2a", 0.25, 0.25, 0.25], ["Ba", "6d", 0.25, 0.75, 0.75], ["Y", "4b", 0, 0, 0], ["Nb", "4c", 0.5, 0.5, 0.5], ["O", "24h", 0.0038, 0.5039, 0.7642]], "relaxed_in": "r²SCAN", "starting_structure": "a calculated one from the Materials Project"}, "values": {"band_gap_eV": 4.5, "gap_type": null, "least_direct_gap_eV": null, "band_gap_with_spin_orbit_eV": 4.47}, "measured": ["Measured on Ba2YNbO6 (Fm-3m): band gap 3.8 eV (powder, diffuse reflectance)."], "ground_state": {"method": "r²SCAN", "program": "dft", "energy_above_hull_meV_per_atom": 0, "band_gap_eV": 3.54, "magnetic_order": "none"}, "notes_on_the_results": {"notes": ["The gap with spin–orbit coupling is HSE06's, less the 0.03 eV that the coupling takes from the gap in r²SCAN on this structure.", "The remaining notes are on the crystal's structure and ground state.", "The crystal's structure is within 0.1 Å of space group Fm-3m."], "on_the_method": {"known_error": "In our tests on 35 oxides of early transition metals to which it gave over 4 eV, HSE06's gap was always wider than the measured one, mostly an edge of absorption, by 1.0 eV on average."}}, "run_times": {"this_property": ["HSE06 single point with band energies (40 atoms, 3×3×3 k-mesh, bands at 3 k-points): 57 s on 32 vCPUs (Intel Xeon).", "r²SCAN+SOC single point with band energies (40 atoms, 3×3×3 k-mesh, with a search for the band edges over many further k-points): 46 s on 16 vCPUs (Intel Xeon).", "Together these used 43 vCPU-minutes.", "Of these, the runs added for a study of the band edges with spin–orbit coupling (methods run: r²SCAN+SOC) used 12 vCPU-minutes.", "A calculation may also rest on runs that weren't added for it."]}}